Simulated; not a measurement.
{"formula": "RbSnSe2S", "space_group": "P-1", "property": "effective masses", "method": {"name": "r²SCAN+rVV10 without spin–orbit coupling or phonons, as the bare bands' conductivity masses, averaged over each edge's carriers at 300 K", "program": "The DFT code and BoltzTraP2 26.3.1", "known_error": "In our tests against HSE06 with spin–orbit coupling, r²SCAN's mean masses were 8% off for the electrons of 12 semiconductors and 13% off for the holes of nine, which were mostly too light."}, "notes": ["A carrier's mass is the harmonic mean over directions.", "The distance to the next band is the least at one k-point, among the states within 0.1 eV of the edge.", "Coordinates of k are in the reciprocal axes of the conventional cell.", "The remaining notes are on the crystal's structure and ground state.", "The gap in r²SCAN+rVV10 is typically 20 to 30% too narrow, by our tests."], "structure": {"cell": {"a": 6.879, "b": 6.612, "c": 8.004, "alpha": 93.5, "beta": 115.84, "gamma": 109.03}, "sites": [["Rb", "2i", 0.2483, 0.1803, 0.3806], ["Sn", "2i", 0.2216, 0.5214, 0.93], ["Se", "2i", 0.1874, 0.6366, 0.6155], ["Se", "2i", 0.3236, 0.1854, 0.9421], ["S", "2i", 0.2264, 0.6768, 0.2157]], "relaxed_in": "r²SCAN+rVV10", "starting_structure": "a calculated one from the Open Quantum Materials Database"}, "values": {"electron_mass_mₑ": 0.56, "electron_masses_by_direction_mₑ": {"at 19° from the normal to the ab plane": 0.28, "at 11° from the normal to the ac plane": 0.98, "at 12° from a": 1.2}, "electron_density_of_states_mass_mₑ": 0.67, "effective_density_of_conduction_states_at_300_K_per_cm3": 1.4e+19, "conduction_bottom_at": "zone-boundary point k = (0, 0.5, 0)", "distance_to_the_next_conduction_band_eV": 0.9, "hole_mass_mₑ": 1.4, "hole_masses_by_direction_mₑ": {"along [111]": 0.63, "at 13° from [1−11]": 3.3, "at 16° from [10−1]": 4.5}, "hole_density_of_states_mass_mₑ": 1.9, "effective_density_of_valence_states_at_300_K_per_cm3": 6.4e+19, "valence_top_at": "zone-boundary point k = (0.5, −0.5, 0)", "distance_to_the_next_valence_band_eV": 0.5}, "ground_state": {"method": "r²SCAN+rVV10", "program": "dft", "energy_above_hull_meV_per_atom": 2, "magnetic_order": "none"}, "run_times": {"this_property": ["r²SCAN+rVV10 single point with band energies, 5 runs (10 atoms, 36 k-points): from 9 s (bands at 291 k-points) to 32 s (bands at 106 k-points) on 16 vCPUs, summing to 81 s.", "BoltzTraP2, band interpolation and Boltzmann transport (10 atoms, 3 bands, 623 irreducible k-points): 20 s on 4 vCPUs (Intel Xeon).", "Together these used 23 vCPU-minutes."]}}